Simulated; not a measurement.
{"formula": "NbRhPtZn", "space_group": "I-4m2", "property": "Bader charges", "method": {"name": "r²SCAN, with Bader's analysis of the density", "program": "our DFT code", "known_error": "In our tests on over 100 crystals, our DFT code's and VASP's mean charges of an element differed by 0.01 e in the median, and by about 0.3 e at most, in perchlorates, where our DFT code's match a calculation with all the electrons."}, "notes": ["A Bader charge is not an oxidation state: in a salt it's usually smaller, and in an alloy it also counts how the atoms share the space.", "Our own script averages the atoms' charges, and gives any maximum of the density on a bond between two like atoms of a non-metal or metalloid to those atoms.", "Electrons between the atoms, as in an electride, count as an atom's unless the density has a maximum there.", "The values leave out spin–orbit coupling."], "structure": {"cell": {"a": 3.98, "c": 7.524}, "sites": [["Nb", "2a", 0, 0, 0], ["Rh", "2c", 0, 0.5, 0.25], ["Pt", "2d", 0, 0.5, 0.75], ["Zn", "2b", 0, 0, 0.5]], "relaxed_in": "r²SCAN", "starting_structure": "a calculated one from the Alexandria database"}, "values": {"mean_charges_e": {"Nb": 1.47, "Rh": -0.63, "Pt": -1.12, "Zn": 0.28}, "mean_basin_volumes_Å3": {"Nb": 12.5, "Rh": 16.5, "Pt": 19.1, "Zn": 11.4}}, "ground_state": {"method": "r²SCAN", "program": "our DFT code", "energy_above_hull_meV_per_atom": 15, "magnetic_order": "none"}, "run_times": {"this_property": ["Our DFT code, r²SCAN single point with Bader charges (4 atoms, 3,456 k-points): 20 s on 4 vCPUs (AMD EPYC)."]}}